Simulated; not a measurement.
{"formula": "RbHoO2", "space_group": "R-3m", "property": "dielectric response", "method": {"name": "r²SCAN perturbation theory, at 0 K", "program": "our DFT code", "known_error": "In our tests against measurements, in r²SCAN, electronic permittivities of main-group and closed-shell compounds were typically 4% too high (65 crystals), and static ones under 20 were 4% off (85, mostly measured at room temperature); in oxides with 4f in the core, three electronic ones were within 7% and four static ones under 30 were 1 to 22% off."}, "notes": ["The indices and the reflectance, at normal incidence, hold well below the gap and above the vibrations, and the polarisability is by Clausius and Mossotti's relation. A single permittivity is a mean over directions, and the single index and the reflectance follow from the mean electronic permittivity. The principal indices are listed lowest first, and the birefringence is their spread.", "Tensors have x along a and y in the plane of a and b, and a Born tensor is that of the atom at its site's listed position, with a row for each direction of the field.", "The listed frequencies are harmonic, at Γ and transverse, with each degenerate set given once. Stability away from Γ wasn't calculated.", "The remaining notes are on the crystal's structure and ground state.", "Ho is calculated as trivalent, with its 4f electrons held in the core, so their moment and levels are left out. Its PAW file is pslibrary's, regenerated with an added f projector that was set by agreement with VASP.", "The gap in r²SCAN is usually too narrow, but the 4f levels that are left out, above all Pr's and Tb's, can really lie inside a wide gap, and make the real one narrower still."], "structure": {"cell": {"a": 3.456, "c": 19.498}, "sites": [["Rb", "3a", 0, 0, 0], ["Ho", "3b", 0, 0, 0.5], ["O", "6c", 0, 0, 0.225]], "relaxed_in": "r²SCAN", "starting_structure": "a measured one from the Crystallography Open Database"}, "values": {"static_permittivity": 14.4, "electronic_permittivity": 3.46, "ionic_permittivity": 10.9, "refractive_index": 1.86, "principal_refractive_indices": [1.795, 1.894, 1.894], "birefringence": 0.099, "reflectance_below_the_gap": 0.091, "electronic_polarisability_Å3_per_formula_unit": 7.24, "static_permittivity_tensor": [[16.6, 0, 0], [0, 16.6, 0], [0, 0, 9.87]], "electronic_permittivity_tensor": [[3.59, 0, 0], [0, 3.59, 0], [0, 0, 3.22]], "born_charges_e": [{"site": "Rb", "mean": 1.27, "tensor": [[1.07, 0, 0], [0, 1.07, 0], [0, 0, 1.68]]}, {"site": "Ho", "mean": 3.61, "tensor": [[4.16, 0, 0], [0, 4.16, 0], [0, 0, 2.52]]}, {"site": "O", "mean": -2.44, "tensor": [[-2.61, 0, 0], [0, -2.61, 0], [0, 0, -2.1]]}], "infrared_active_frequencies_cm-1": [70, 147, 237, 338], "permittivity_that_each_adds": [0.23, 1.09, 8.46, 1.12], "other_optical_frequencies_cm-1": [367, 487], "highest_polar_longitudinal_frequency_cm-1": 504}, "ground_state": {"method": "r²SCAN", "program": "our DFT code", "energy_above_hull_meV_per_atom": 0, "magnetic_order_without_4f_moments": "none"}, "notes_on_the_results": {"notes": ["Of the 10.9 that the ions add to the mean permittivity, 8.46 comes from the vibration at 237 cm⁻¹ (kinetic energy 87% O and 13% Ho), 1.12 from that at 338 cm⁻¹ (78% O and 21% Ho) and 1.09 from that at 147 cm⁻¹ (69% Rb, 20% Ho and 11% O). The lowest vibration that adds 0.1 or more is at 70 cm⁻¹ (69% Rb and 29% Ho), and adds 0.23. The polar vibrations' mean frequency, weighted by what each adds and taken over inverse squares, is 205 cm⁻¹.", "The lowest optical vibration's kinetic energy is 69% Rb and 29% Ho, and the highest one's 100% O.", "The structure's symmetry forbids piezoelectricity."]}, "run_times": {"this_property": ["Our DFT code, r²SCAN DFPT Γ-point phonons, permittivity and Born charges with their ground state (4 atoms, 196 k-points, 256-point k-mesh for the field's response in a reduced basis, 672-point k-mesh for the sum of the electric susceptibility): 1.9 min on 4 vCPUs (Intel Xeon)."]}}